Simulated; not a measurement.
{"formula": "Cs2KNpCl6", "space_group": "R-3m", "property": "band gap", "method": {"name": "HSE06, without phonons or spin–orbit coupling", "program": "dft", "known_error": "We have no test on such magnets, and in our tests on four magnetic dioxides of actinides HSE06 missed the measured gap by 0.3 eV on average."}, "notes": ["Spin–orbit coupling, which is left out, splits a partly filled f shell, and may change this gap markedly.", "The remaining notes are on the crystal's structure and ground state.", "A partly filled 5f shell has several states in r²SCAN, and a calculation can end in one that is up to 0.1 eV per atom above the lowest, with another gap and another ranking of the magnetic orders.", "The ground state's moments on neptunium are the spins alone, without the orbital moments that spin–orbit coupling brings. The real moments on neptunium, and their order, may be quite different, or they may vanish.", "r²SCAN puts the filled 5f levels of neptunium too high and the empty ones too low, so the real gap may be much wider than r²SCAN's, as it was by 1.5 to 2 eV in our tests of three dioxides.", "r²SCAN+rVV10 can choose the wrong magnetic order, or give one to a crystal that really has none."], "caution": "The crystal's structure or ground state is in some doubt; see the notes after the results.", "values": {"band_gap_eV": 3.67, "gap_type": "direct", "valence_top_at": "Γ", "conduction_bottom_at": "Γ", "least_direct_gap_eV": 3.67, "band_gap_with_spin_orbit_eV": null}, "structure": {"cell": {"a": 7.962, "c": 19.593}, "sites": [["Cs", "6c", 0, 0, 0.2565], ["K", "3a", 0, 0, 0], ["Np", "3b", 0, 0, 0.5], ["Cl", "18h", 0.158, 0.842, 0.5825]], "relaxed_in": "r²SCAN+rVV10", "starting_structure": "a calculated one from the Open Quantum Materials Database"}, "ground_state": {"method": "r²SCAN+rVV10", "program": "dft", "energy_above_hull_meV_per_atom": 38, "band_gap_eV": 1.85, "band_gap_with_spin_orbit_eV": 1.81, "magnetic_order": "ferromagnetic", "kind_of_order_is_decided_in_this_method": false}, "notes_on_the_results": {"notes": ["Both edges belong to the majority spin.", "HSE06 with spin–orbit coupling isn't set up here for magnets. The change that the coupling makes in r²SCAN+rVV10 would leave a gap of 3.64 eV, but what it does to this partly filled shell there needn't hold in HSE06.", "The remaining notes are on the crystal's structure and ground state.", "The magnetic order is undecided, since the lowest states are too close to rank with confidence. The spins lie 8.0 Å or more apart and hardly couple, so they would be paramagnetic at all but the lowest temperatures."]}, "run_times": {"this_property": ["HSE06 single point with band energies, 2 runs (10 atoms, 3×3×3 k-mesh, bands at 3 k-points, spin-polarised): 2.6 to 5.6 min each on 16 vCPUs (Intel Xeon).", "PBEsol+U single point, 3 runs (10 atoms, 2×2×2 k-mesh, spin-polarised): 15 to 56 s each on 4 vCPUs (Intel Xeon), summing to 95 s.", "PBEsol+U search for the lowest filling of the orbitals (10 atoms, 2×2×2 k-mesh, spin-polarised, light settings): 60 s on 4 vCPUs (Intel Xeon).", "Together these used 2.4 vCPU-hours."]}}